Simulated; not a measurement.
{"formula": "FePS3", "space_group": "C2/m", "property": "the optical frequencies, with the atoms that move in each", "method": {"name": "lattice dynamics at Γ, starting from the crystal as relaxed in r²SCAN0", "program": "Our DFT code for the ground state", "in_general": "The harmonic frequencies at the zone centre of the primitive cell are calculated in the ground state's own method and magnetic order, for a metal or an insulator. They leave out the longitudinal shift, anharmonicity and the rest of the zone, so they can't show that a crystal is stable. Against 15 or more crystals' measurements, r²SCAN's and HSE06's highest frequency was typically 2 or 3% off, more if soft. Our DFT code gives the force constants, or VASP the forces on displaced atoms, from which our own scripts take them. The scripts impose the crystal's symmetry and the acoustic sum rule, and find the modes."}, "structure": {"cell": {"a": 5.968, "b": 10.356, "c": 7.021, "beta": 106.6}, "sites": [["Fe", "4g", 0, 0.1692, 0], ["P", "4i", 0.4474, 0, 0.8386], ["S", "4i", 0.2485, 0, 0.2345], ["S", "8j", 0.2418, 0.3364, 0.2379]], "relaxed_in": "r²SCAN0", "starting_structure": "a measured one from the Crystallography Open Database"}, "values": {"lowest_optical_vibration_at_Γ_in_cm⁻¹": null, "highest_vibration_at_Γ_without_the_longitudinal_shift_in_cm⁻¹": null}, "notes_on_the_results": {"notes": ["Optical vibrations: no result. Its electrons found their state only from a start with a U, so the response's own runs could settle in another."]}}